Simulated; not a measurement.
{"formula": "Bi2Ge2Te5", "space_group": "P-3m1", "property": "band gap", "method": {"name": "HSE06, without phonons or spin–orbit coupling, but for the values that name the coupling", "program": "dft", "known_error": "In our tests HSE06 closed several narrow gaps, of up to 0.3 eV, and an optical one of 0.75 eV. A zero can also be false where the real crystal has a lower symmetry."}, "notes": ["The calculation keeps the crystal's symmetry, so it could miss a gap that needs orbitals or charges to order, or atoms to pair."], "caution": "The crystal's structure or ground state is in some doubt; see the notes after the results.", "values": {"band_gap_eV": 0.0, "band_gap_with_spin_orbit_eV": 0.0}, "structure": {"cell": {"a": 4.267, "c": 17.885}, "sites": [["Bi", "2d", "1/3", "2/3", 0.1177], ["Ge", "2c", 0, 0, 0.3391], ["Te", "1a", 0, 0, 0], ["Te", "2d", "1/3", "2/3", 0.4161], ["Te", "2d", "1/3", "2/3", 0.7822]], "relaxed_in": "r²SCAN+rVV10", "starting_structure": "a calculated one from the Alexandria database"}, "ground_state": {"method": "r²SCAN+rVV10", "program": "dft", "energy_above_hull_meV_per_atom": 54, "band_gap_eV": 0.0, "band_gap_with_spin_orbit_eV": 0.0, "magnetic_order": "none"}, "notes_on_the_results": {"notes": ["The bands touch, cross or nearly do, so any gap is under 0.05 eV.", "The band edges aren't followed once the gap has closed, so how far the bands overlap or have crossed is unknown.", "When HSE06 is made self-consistent with spin–orbit coupling, any gap is still under 0.05 eV.", "The remaining notes are on the crystal's structure and ground state.", "Another structure of this formula, one from the Materials Project in space group P-3m1 too but with its atoms arranged differently, lies 18 meV per atom below the crystal.", "The ground state's bands, in r²SCAN+rVV10, touch or overlap only slightly, and that functional can close a real gap."]}, "run_times": {"this_property": ["HSE06 single point with band energies (9 atoms, 98 k-points, bands at 6 k-points): 57 s on 16 vCPUs (AMD EPYC).", "HSE06+SOC single point with band energies (9 atoms, 98 k-points, bands at 4 k-points): 4.8 min on 32 vCPUs (AMD EPYC).", "Together these used 2.8 vCPU-hours."]}}